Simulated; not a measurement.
{"formula": "PrRu4B4", "space_group": "I4_1/acd", "property": "relaxed structure and formation energy", "method": {"name": "r²SCAN", "program": "our DFT code", "known_error": "On compounds of trivalent lanthanides with 4f in the core in our tests, it missed measured volumes by 1.5% and five formation enthalpies by 0.1 eV per atom on average. Its competing phases and elements may have used any of our builds. Put on one zero, their energies agreed within 0.13 meV per atom in nine of ten, but about one magnetic run in fifty ended in another state."}, "notes": ["A learned potential took the relaxation's first steps, and DFT finished it. No distortion of lower symmetry was looked for, except any that an order of spins or orbitals brings, so the crystal may be unstable against one.", "The hull is built from a list of measured and predicted phases of these elements, in the same method. Most of those were relaxed by a learned potential and then loosely by DFT, which in a few left the potential's cell as it was.", "The states at the Fermi level are averaged over about 0.1 eV.", "The formation energy is relative to double hcp Pr, hcp Ru and α-rhombohedral B.", "A real form can lie above another if it is made at high pressure or temperature. DFT can also misrank two forms, as r²SCAN puts rutile above anatase, and hcp Co above bcc.", "Pr is calculated as trivalent, with its 4f electrons held in the core, so their moment and levels are left out. Its PAW file is pslibrary's, regenerated with an added f projector that was set by agreement with VASP.", "Holding 4f in the core leaves false steps in formation energy from one lanthanide to the next. The energy above the hull mostly cancels these steps. A frozen 4f shell overstates the lanthanides' contraction."], "values": {"formation_energy_eV_per_atom": -0.466, "energy_above_hull_meV_per_atom": 49, "band_gap_eV": 0.0, "states_at_fermi_level_per_eV_per_atom": 0.76, "unenhanced_sommerfeld_coefficient_mJ_per_K2_per_mol_of_atoms": 1.78, "density_g_per_cm3": 9.12, "volume_Å3_per_atom": 11.9, "magnetic_order_without_4f_moments": "none", "dimensions_of_bonding": 3, "is_polar": false, "nearest_neighbours_Å": {"B–B": 1.82, "Ru–B": 2.14, "Pr–Ru": 2.96}, "neighbours": {"Pr": "12 Ru (4 at 2.96, 4 at 3.17 and 4 at 3.23 Å) and 12 B (4 at 3.00, 4 at 3.04 and 4 at 3.20 Å)", "Ru": "5 B at 2.14 to 2.31 Å, 6 Ru at 2.71 to 3.16 Å and 3 Pr (1 at 2.96, 1 at 3.17 and 1 at 3.23 Å)", "B": "1 B at 1.82 Å, 5 Ru at 2.14 to 2.31 Å and 3 Pr (1 at 3.00, 1 at 3.04 and 1 at 3.20 Å)"}, "lowest_mixture_of_other_formulas": [{"formula": "Pr2Ru7B8", "space_group": "P4_2/m", "share_of_atoms": 0.944, "formation_energy_eV_per_atom": -0.545, "structure_is_by_analogy": true}, {"formula": "Ru", "share_of_atoms": 0.056}], "energy_above_that_mixture_meV_per_atom": 49}, "structure": {"origin_choice": 2, "cell": {"a": 7.531, "c": 15.107}, "sites": [["Pr", "8b", 0, 0.25, 0.125], ["Ru", "32g", 0.1154, 0.1055, 0.4364], ["B", "32g", 0.1445, 0.0839, 0.2935]], "relaxed_in": "r²SCAN", "before_relaxation": {"source": "a calculated one from the Materials Project", "space_group": "I4_1/acd", "origin_choice": 2, "cell": {"a": 7.576, "c": 15.147}, "sites": [["Pr", "8b", 0, 0.25, 0.125], ["Ru", "32g", 0.1158, 0.1056, 0.4368], ["B", "32g", 0.1433, 0.0829, 0.2932]]}}, "notes_on_the_results": {"notes": ["Another structure of this formula, one built by analogy with a form of LaRu₄B₄, in space group P4_2/n, lies 48 meV per atom below the crystal. That structure has a formation energy of −0.514 eV per atom and 12.6 Å³ per atom, and is listed with 18 atoms in its primitive cell. On its own mesh of k-points, that structure's gap is zero in r²SCAN.", "The relaxed crystal is itself among the listed phases, one from the Materials Project, and the Materials Project or the COD lists a sample in its space group.", "No lower state came from starting with parallel or opposed spins."]}, "run_times": {"relaxation_and_ground_state": ["The learned potential PET-OMat, first guess at the structure, which DFT may not use (36 atoms): 11 s on 4 vCPUs (AMD EPYC).", "Our DFT code, r²SCAN single point, 2 runs (36 atoms): 28 s (75 k-points, light settings) and 43 s (3×3×3 k-mesh, spin-polarised) on 4 vCPUs (Intel Xeon).", "Our DFT code, r²SCAN single point, 11 runs: from 10 s (36 atoms, 75 k-points, spin-polarised, light settings) to 1.9 min (72 atoms, 64 k-points, spin-polarised, light settings) on 16 vCPUs, summing to 6.2 min.", "Our DFT code, r²SCAN relaxation (36 atoms, 5×5×5 k-mesh, 6 steps): 32 s on 16 vCPUs (Intel Xeon).", "Our DFT code, r²SCAN single point with band energies (36 atoms, 147 k-points, bands at 70 k-points): 46 s on 16 vCPUs (Intel Xeon).", "Together these used 2.1 vCPU-hours."]}}